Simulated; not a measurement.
{"title": "Sc in place of Al, by its depth in AlN(11-20)", "sort": "surface segregation", "process": "epitaxy on AlN from the vapour, or its doping, pretreatment or contamination", "equation": "Sc (deep) + Al (shallow) → Sc (shallow) + Al (deep)", "surface": "AlN(11-20): the unreconstructed a-plane. It is clean.", "series": [{"series": "surface segregation, as the dopant changes (its sublattice: cation sites; crystal: AlN; face: (11-20); cover: none)", "what_changes": "the dopant", "here": "Sc"}, {"series": "surface segregation, as the crystal changes (dopant: Sc; its sublattice: cation sites; face: (11-20); cover: none)", "what_changes": "the crystal", "here": "AlN"}, {"series": "surface segregation, as the face changes (dopant: Sc; its sublattice: cation sites; crystal: AlN; cover: none)", "what_changes": "the face", "here": "(11-20)"}], "method": {"slab": "The slab has 8 atomic layers, and was built at the bulk's r²SCAN+rVV10 lattice constants. Its lowest layer is held, as is the underside's ending of H. The top's reconstruction and cover were chosen, and weren't tested against others. The dopant was relaxed from the lattice's sites. No other form, such as an interstitial, was searched for. For this record DFT relaxed all but the 32 held atoms of the slab's 144 (Al₆₃ScN₆₄H₁₆), in a periodic cell of 10.75 by 9.95 Å at 90° (1.07 nm²) that is 25 Å high. Any DFT that went into making the slab beforehand, as for its lattice constants, was done in our DFT code, another plane-wave PAW code.", "dft": "Plane-wave PAW DFT in VASP 6.6.1, with a cutoff of 500 eV, a 2×2 mesh of k-points shifted from Γ by 0.5 and 0.5 of a step, Gaussian smearing of 0.02 eV and a dipole correction. The PAW datasets are VASP's Al, H_GW, N_GW_new and Sc_sv_GW, whose projectors are applied in real space on slabs. Structures were converged on r²SCAN+rVV10's own forces, to 0.03 eV/Å unless a doubt says otherwise, by our optimiser, in which a learned potential only chooses the next point. Each energy is then a single point from a fresh start, with its total moment held at a whole number. Where a closed shell on a slab had orbitals that polarise easily, or a narrow gap, a start with opposed moments was tried too, and a triplet if that won, if the gap was narrow or, in r²SCAN+rVV10, if one atom had filled and empty levels close together. A molecule with a small gap was tried at other total moments. Other methods began from r²SCAN+rVV10's moments, and on a slab kept an open shell's total. The lowest state is given, and that search can miss a lower one. The values in HSE06-D3(BJ), rev-vdW-DF2 and RPBE are such single points on r²SCAN+rVV10's structures, and not those methods' own minima or saddles. RPBE has no dispersion term, so can put a state that dispersion binds, as it does a large adsorbed molecule, far too high. Short launches in RPBE start each run, seed its spins, and print the charges of r²SCAN+rVV10's orbitals, which they then hold still. Their energies and forces, of which VASP can warn, aren't used.", "search": "Each slab was relaxed by DFT from the built lattice, with no search for rebuilt forms, so a lower form may exist."}, "known_errors": ["This sort of step missed our check against measurements. Against 6 measured segregation enthalpies on Si(001) and Ge(001), r²SCAN+rVV10 was off by 0.29 eV on average (53% of their mean size), and too low in 4. On the same structures the error was 0.30 eV (53%) in HSE06-D3(BJ), 0.26 eV (47%) in rev-vdW-DF2, 0.28 eV (51%) in RPBE. Of 9 differences over 0.3 eV between those cases, r²SCAN+rVV10 had the right sign in 8, and was off by 0.39 eV (72%) on average. The references are all one laboratory's, from growth that may not have reached equilibrium, and no compound was checked. These checks, and any counts of repeated searches, are from calculations in our DFT code, another code. On our DFT code's structures for 81 cases, VASP's barriers and energies differed from that code's by a mean 0.016 eV in r²SCAN+rVV10 (1.4% of their mean size), by 0.009 eV or less in HSE06-D3(BJ) and RPBE (under 1%), and by 0.031 eV in rev-vdW-DF2 (3%). In the 38 quickest of 64 cases that were repeated whole, r²SCAN+rVV10's values differed by a median 0.013 eV (1%). But three of those searches ended with another path or site, and had values up to fourfold, or 1.5 eV, apart.", "In our DFT code, a finer k-mesh moved barriers and reaction energies by under 0.01 eV on average (under 1%), and by 0.17 eV at most.", "Segregation energies can depend more on the k-mesh than that average, where the dopant gives a carrier. A dopant can also give its carrier to the surface's own states, and its energy then needn't have levelled off by the deep reference's layer. Those tests were in our DFT code.", "Energies are electronic ones, extrapolated to no smearing, with no zero-point, thermal or entropy terms and no spin–orbit coupling. They hold for this slab and coverage, and the slab's size wasn't varied for this case."], "values": [{"quantity": "segregation energy to the top atomic layer", "definition": "The neutral slab's energy with the Sc atom there, less that with it in the fifth atomic layer, so it's negative where the shallower site is favoured. There is one Sc atom to 107 Å² of the face, so neither state is the dilute bulk's.", "eV": {"r²SCAN+rVV10": -1.23, "HSE06-D3(BJ)": -1.09, "rev-vdW-DF2": -1.21, "RPBE": -1.25}, "agreement": "The slab's 3 methods with dispersion agree on the sign, and span 0.14 eV, or 11% of r²SCAN+rVV10's value. RPBE, without dispersion, has the same sign as r²SCAN+rVV10."}, {"quantity": "segregation energy to the second atomic layer", "definition": "As for the value before, at this site.", "eV": {"r²SCAN+rVV10": -0.14, "HSE06-D3(BJ)": -0.1, "rev-vdW-DF2": -0.14, "RPBE": -0.13}, "agreement": "The slab's 3 methods with dispersion agree on the sign, and span 0.04 eV, or 29% of r²SCAN+rVV10's value. RPBE, without dispersion, has the same sign as r²SCAN+rVV10."}, {"quantity": "segregation energy to the third atomic layer", "definition": "As for the value before, at this site.", "eV": {"r²SCAN+rVV10": -0.09, "HSE06-D3(BJ)": -0.07, "rev-vdW-DF2": -0.08, "RPBE": -0.08}, "agreement": "The slab's 3 methods with dispersion agree on the sign, and span 0.02 eV. RPBE, without dispersion, has the same sign as r²SCAN+rVV10."}, {"quantity": "segregation energy to the fourth atomic layer", "definition": "As for the value before, at this site.", "eV": {"r²SCAN+rVV10": 0.03, "HSE06-D3(BJ)": 0.03, "rev-vdW-DF2": 0.03, "RPBE": 0.02}, "agreement": "The slab's 3 methods with dispersion agree on the sign, and span 0.00 eV."}], "notes": ["HSE06-D3(BJ)'s exact exchange is on VASP's coarser grid (PRECFOCK = Fast). "], "states": {"about": "All of these are r²SCAN+rVV10's, unless a key names another method. An atom's number is its place in the cell, and a bonded neighbour is any atom within about 1.3 times the sum of the covalent radii, which at a saddle can be a mere contact. A slab's gap and edges are those of the whole thin slab at its k-points, surface states and underside included, so they aren't the material's own. Those points omit Γ, so they can overstate even the slab's gap, and serve only to compare states. The dipole is the whole cell's, and is positive where its positive end is on top. Bader's charges are from VASP's smooth valence density, in basins that critic2 found, and in tests lay up to 0.23 e from those of our DFT code (about 6% of Si's, and 10% of H's). ", "each": [{"state": "Sc in the top atomic layer", "formula": "Al₆₃ScN₆₄H₁₆", "forms_relaxed_by_dft": 1, "bonded_neighbours_Å": {"Sc10": "N12 1.99, N7 2.00, N24 2.09"}, "bader_charges_e": {"Sc10": 1.87}, "gap_eV": {"r²SCAN+rVV10": 3.71, "HSE06-D3(BJ)": 4.39}, "band_edges_from_the_vacuum_eV": {"r²SCAN+rVV10": {"highest_filled": -5.61, "lowest_empty": -1.89}, "HSE06-D3(BJ)": {"highest_filled": -6.07, "lowest_empty": -1.68}}, "dipole_e_Å": 1.02, "positions_Å": "N7 4.44 4.35 18.19; Sc10 6.36 4.87 18.42; N12 6.29 6.84 18.17; N24 7.20 4.37 16.57"}, {"state": "Sc in the second atomic layer", "formula": "Al₆₃ScN₆₄H₁₆", "forms_relaxed_by_dft": 1, "bonded_neighbours_Å": {"Sc22": "N4 2.03, N20 2.04, N24 2.08, N36 2.09"}, "bader_charges_e": {"Sc22": 1.87}, "gap_eV": {"r²SCAN+rVV10": 3.96, "HSE06-D3(BJ)": 4.7}, "band_edges_from_the_vacuum_eV": {"r²SCAN+rVV10": {"highest_filled": -6.11, "lowest_empty": -2.15}, "HSE06-D3(BJ)": {"highest_filled": -6.6, "lowest_empty": -1.9}}, "dipole_e_Å": 0.75, "positions_Å": "N4 6.13 1.79 18.39; N20 9.13 1.84 16.65; Sc22 7.18 2.42 16.77; N24 7.17 4.49 16.64; N36 6.23 1.88 14.99"}, {"state": "Sc in the third atomic layer", "formula": "Al₆₃ScN₆₄H₁₆", "forms_relaxed_by_dft": 1, "bonded_neighbours_Å": {"Sc42": "N56 2.04, N39 2.04, N24 2.08, N44 2.08"}, "bader_charges_e": {"Sc42": 1.87}, "gap_eV": {"r²SCAN+rVV10": 4.02, "HSE06-D3(BJ)": 4.75}, "band_edges_from_the_vacuum_eV": {"r²SCAN+rVV10": {"highest_filled": -6.06, "lowest_empty": -2.05}, "HSE06-D3(BJ)": {"highest_filled": -6.53, "lowest_empty": -1.79}}, "dipole_e_Å": 0.78, "positions_Å": "N24 7.25 4.33 16.85; N39 4.32 4.35 15.07; Sc42 6.29 4.90 15.09; N44 6.29 6.98 15.08; N56 7.24 4.35 13.38"}, {"state": "Sc in the fourth atomic layer", "formula": "Al₆₃ScN₆₄H₁₆", "forms_relaxed_by_dft": 1, "bonded_neighbours_Å": {"Sc54": "N36 2.04, N68 2.04, N52 2.04, N56 2.07"}, "bader_charges_e": {"Sc54": 1.87}, "gap_eV": {"r²SCAN+rVV10": 4.01, "HSE06-D3(BJ)": 4.76}, "band_edges_from_the_vacuum_eV": {"r²SCAN+rVV10": {"highest_filled": -6.1, "lowest_empty": -2.08}, "HSE06-D3(BJ)": {"highest_filled": -6.6, "lowest_empty": -1.84}}, "dipole_e_Å": 0.75, "positions_Å": "N36 6.20 1.86 15.24; N52 9.13 1.86 13.52; Sc54 7.17 2.43 13.54; N56 7.17 4.51 13.52; N68 6.20 1.87 11.84"}, {"state": "Sc in the fifth atomic layer", "formula": "Al₆₃ScN₆₄H₁₆", "forms_relaxed_by_dft": 1, "bonded_neighbours_Å": {"Sc74": "N71 2.04, N88 2.04, N56 2.04, N76 2.07"}, "bader_charges_e": {"Sc74": 1.87}, "gap_eV": {"r²SCAN+rVV10": 4.04, "HSE06-D3(BJ)": 4.77}, "band_edges_from_the_vacuum_eV": {"r²SCAN+rVV10": {"highest_filled": -6.1, "lowest_empty": -2.06}, "HSE06-D3(BJ)": {"highest_filled": -6.59, "lowest_empty": -1.82}}, "dipole_e_Å": 0.76, "positions_Å": "N56 7.24 4.35 13.67; N71 4.31 4.35 11.97; Sc74 6.27 4.93 11.97; N76 6.27 7.00 11.97; N88 7.23 4.35 10.27"}]}, "run_times": ["r²SCAN+rVV10 relaxation in VASP, with the learned potential PET-MAD choosing the steps, 5 runs (144 atoms): 560 to 1,090 s each on 32 vCPUs (AMD EPYC).", "r²SCAN+rVV10 single point in VASP, after a rough start in RPBE, 5 runs (144 atoms): 265 to 1,038 s each on 32 vCPUs (AMD EPYC).", "rev-vdW-DF2 single point in VASP, after a rough start in RPBE, 5 runs (144 atoms): 420 to 1,318 s each on 16 vCPUs (AMD EPYC, Intel Xeon).", "RPBE single point in VASP, after a rough start in RPBE, 5 runs (144 atoms): 285 to 1,021 s each on 16 vCPUs (AMD EPYC, Intel Xeon).", "HSE06-D3(BJ) single point in VASP, after a rough start in RPBE, 5 runs (144 atoms): 3,000 to 7,681 s each on 32 vCPUs (AMD EPYC)."]}